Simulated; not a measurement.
{"material": "amorphous Mg₀.₆Al₀.₄O₁.₂ on Si", "family": "amorphous insulators on silicon, germanium and other cubic channels", "design": {"channel": "Si", "host": "Mg", "guest": "Al", "share": 0.4, "nitrogen": 0}, "what": "one periodic stack of amorphous Mg₀.₆Al₀.₄O₁.₂ and Si(001), with two interfaces", "formula": "Al26Mg39O94Si88", "method": "A stack is periodic, with two abrupt interfaces on Si(001), and has no native oxide, interlayer, hydrogen or fixed charge. The insulator has just enough extra anions to take the electrons of the faces' cut bonds. The insulator was melted and quenched between the faces by the learned potential PET-MAD, with every mass set to 25 u, under restraints that keep the channel whole, its back bonds free of anions, the anions apart and the film unpolarised. Then r²SCAN relaxed it for up to about eight steps at one k-point, with the channel's inner planes held, and lined up the two sides by the potentials at their atoms. The insulator's edges are medians over 6 cells of the glass alone, which PET-MAD quenched and r²SCAN relaxed. They are from PBE0 with 1/ε∞ of exact exchange, in one snapshot of PET-MAD's zero-point and 300 K vibrations. The channel's edges are HSE06's at r²SCAN's lattice, with the valence edge raised as spin–orbit coupling raises r²SCAN's. The code is our DFT code, but for the channel's lattice and spin–orbit shift and the glass's ε∞, which are VASP's.", "check_against_measurements": {"summary": "This method failed its check, against internal photoemission from one group on 12 channels and photoemission from seven groups on silicon. Between channels, a change in the insulator's conduction edge over the channel's valence edge was 0.68 eV off (root mean square), where 0.5 was allowed and predicting no change gives 0.70. A change of insulator was 0.69 eV off for electrons, against 0.64, and 0.87 for holes, against 0.92. Without silica, both were about twice as far off as predicting no change. Against internal photoemission, the conduction edges of insulators other than silica lay 0.5 eV too low on silicon, on average, and 0.5 eV too high on germanium. Barriers for holes were 0.7 eV too high on average, and Al₂O₃'s and HfO₂'s on silicon 0.9 to 2.3 eV too high. Nine of the alloy channels weren't compared, SiGe among them. The channel's gap, which the barrier for electrons subtracts, is unchecked, as are the density, the permittivity and the bonds.", "properties": {}}, "caveats": ["The potential feels no long-range field, and it sets where the ions near the interface end up, and so the interface's dipole. Melting eight pairs again in r²SCAN moved their mean barriers by up to 0.7 eV, and the standard errors leave that out.", "A stack has a gap if r²SCAN gives it over 0.3 eV at its one k-point. The others are averaged in, and the mean is unsound if they are the majority.", "By our own rule, a cell is partly crystallised if its cations' strongest Bragg peak is over half a perfect crystal's. Glassy ones have 0.15 to 0.4 of it, and some lie between.", "The hybrid's gaps of these glasses can miss those of real films by about 2 eV either way. Silica's is 9.9 eV against a measured 8.9 (Afanas'ev and Stesmans, 2000)."], "against_photoemission": "This very pair wasn't compared. In the check's MgO on Si, the insulator's conduction edge over the channel's valence edge is 0.80 eV below one group's measured value, and the barrier for holes is 0.31 eV above what follows from that group's gap of the insulator. This design may miss by another amount.", "this_stack": {"electron_barrier_ev": 1.228, "hole_barrier_ev": 4.054, "r2scan_gap_at_one_k_point_ev": 1.26}, "mean_of_all_stacks": {"electron_barrier_ev": 1.496, "hole_barrier_ev": 3.786, "percent_with_a_gap": 90.0}, "partly_crystallised": false, "strongest_bragg_peak_of_the_cations": 0.235, "mean_atom_of_the_channel_faces": {"bonds_to_insulator_anions": 2.0, "bonds_to_insulator_cations": 0.188, "bonds_along_the_face": 0.0, "share_with_under_four_bonds": 0.0}, "largest_force_left_ev_angstrom": 0.083, "quench_ps": 14.1, "structure_from_learned_potential": {"lattice_angstrom": [[10.88, 0.0, 0.0], [0.0, 10.88, 0.0], [0.0, 0.0, 32.632]], "sites_fractional": [["Si", 0.9753, 0.9923, 0.4175], ["Si", 0.2568, 0.2703, 0.4174], ["Si", 0.986, 0.4933, 0.4168], ["Si", 0.2711, 0.7847, 0.4171], ["Si", 0.4804, 0.9886, 0.4174], ["Si", 0.767, 0.2861, 0.4159], ["Si", 0.4749, 0.4821, 0.4155], ["Si", 0.7627, 0.7816, 0.4143], ["Si", 0.121, 0.3796, 0.375], ["Si", 0.3682, 0.1267, 0.3765], ["Si", 0.1229, 0.8851, 0.3764], ["Si", 0.3704, 0.6312, 0.3764], ["Si", 0.6202, 0.3802, 0.3741], ["Si", 0.8709, 0.1343, 0.3762], ["Si", 0.6212, 0.8852, 0.3736], ["Si", 0.8752, 0.6337, 0.376], ["Si", 0.001, 0.2505, 0.3335], ["Si", 0.2482, 0.0036, 0.3333], ["Si", 0.0033, 0.7529, 0.3341], ["Si", 0.2494, 0.503, 0.3338], ["Si", 0.4985, 0.2479, 0.334], ["Si", 0.7504, 0.006, 0.3332], ["Si", 0.5011, 0.7501, 0.3338], ["Si", 0.7506, 0.5054, 0.3338], ["Si", 0.125, 0.125, 0.2917], ["Si", 0.375, 0.375, 0.2917], ["Si", 0.125, 0.625, 0.2917], ["Si", 0.375, 0.875, 0.2917], ["Si", 0.625, 0.125, 0.2917], ["Si", 0.875, 0.375, 0.2917], ["Si", 0.625, 0.625, 0.2917], ["Si", 0.875, 0.875, 0.2917], ["Si", 0.0, 0.0, 0.25], ["Si", 0.25, 0.25, 0.25], ["Si", 0.0, 0.5, 0.25], ["Si", 0.25, 0.75, 0.25], ["Si", 0.5, 0.0, 0.25], ["Si", 0.75, 0.25, 0.25], ["Si", 0.5, 0.5, 0.25], ["Si", 0.75, 0.75, 0.25], ["Si", 0.125, 0.375, 0.2084], ["Si", 0.375, 0.125, 0.2084], ["Si", 0.125, 0.875, 0.2084], ["Si", 0.375, 0.625, 0.2084], ["Si", 0.625, 0.375, 0.2084], ["Si", 0.875, 0.125, 0.2084], ["Si", 0.625, 0.875, 0.2084], ["Si", 0.875, 0.625, 0.2084], ["Si", 0.0, 0.25, 0.1667], ["Si", 0.25, 0.0, 0.1667], ["Si", 0.0, 0.75, 0.1667], ["Si", 0.25, 0.5, 0.1667], ["Si", 0.5, 0.25, 0.1667], ["Si", 0.75, 0.0, 0.1667], ["Si", 0.5, 0.75, 0.1667], ["Si", 0.75, 0.5, 0.1667], ["Si", 0.125, 0.125, 0.125], ["Si", 0.375, 0.375, 0.125], ["Si", 0.125, 0.625, 0.125], ["Si", 0.375, 0.875, 0.125], ["Si", 0.625, 0.125, 0.125], ["Si", 0.875, 0.375, 0.125], ["Si", 0.625, 0.625, 0.125], ["Si", 0.875, 0.875, 0.125], ["Si", 0.0047, 0.9949, 0.0798], ["Si", 0.2543, 0.2461, 0.0811], ["Si", 0.007, 0.4939, 0.0826], ["Si", 0.2489, 0.7519, 0.0843], ["Si", 0.5018, 0.9991, 0.0852], ["Si", 0.7612, 0.24, 0.0828], ["Si", 0.5053, 0.4955, 0.0835], ["Si", 0.7552, 0.7449, 0.0825], ["Si", 0.1349, 0.3742, 0.0382], ["Si", 0.386, 0.1186, 0.0403], ["Si", 0.1325, 0.868, 0.0369], ["Si", 0.3812, 0.6305, 0.0462], ["Si", 0.6358, 0.3667, 0.0431], ["Si", 0.8816, 0.1158, 0.0356], ["Si", 0.6246, 0.8738, 0.0449], ["Si", 0.8856, 0.6196, 0.0398], ["Si", 0.9948, 0.2646, 0.9952], ["Si", 0.2907, 0.9687, 0.9982], ["Si", 0.0324, 0.7142, 0.9949], ["Si", 0.255, 0.5247, 0.0017], ["Si", 0.5377, 0.222, 0.0003], ["Si", 0.7277, 0.9976, 0.9982], ["Si", 0.4937, 0.76, 0.0023], ["Si", 0.7819, 0.4666, 0.0016], ["Mg", 0.2746, 0.0669, 0.8223], ["O", 0.7464, 0.7173, 0.891], ["O", 0.9295, 0.8695, 0.8707], ["O", 0.633, 0.1245, 0.6584], ["Al", 0.0128, 0.4545, 0.7403], ["O", 0.4247, 0.386, 0.5382], ["O", 0.5308, 0.0566, 0.4567], ["O", 0.877, 0.403, 0.6224], ["Al", 0.0599, 0.6316, 0.607], ["Mg", 0.0576, 0.1796, 0.5001], ["O", 0.6653, 0.038, 0.8896], ["O", 0.3816, 0.9167, 0.8189], ["O", 0.868, 0.8851, 0.4301], ["O", 0.2849, 0.9117, 0.5513], ["O", 0.9365, 0.3362, 0.8806], ["Mg", 0.5393, 0.4822, 0.6335], ["Al", 0.907, 0.9916, 0.7015], ["Al", 0.5933, 0.6569, 0.8767], ["Al", 0.4889, 0.261, 0.5669], ["Al", 0.0272, 0.378, 0.6476], ["O", 0.2472, 0.6671, 0.5373], ["Mg", 0.0963, 0.6655, 0.4939], ["Mg", 0.5213, 0.9716, 0.8571], ["O", 0.7617, 0.6925, 0.5837], ["O", 0.0495, 0.2346, 0.951], ["Mg", 0.7609, 0.7069, 0.9538], ["Al", 0.6199, 0.6308, 0.486], ["O", 0.2352, 0.6536, 0.8833], ["Mg", 0.3621, 0.6485, 0.6441], ["O", 0.4489, 0.9724, 0.6512], ["O", 0.0328, 0.0878, 0.7176], ["Al", 0.723, 0.0599, 0.5645], ["O", 0.214, 0.2393, 0.4649], ["O", 0.7008, 0.5469, 0.6532], ["Mg", 0.9955, 0.3915, 0.5689], ["Mg", 0.7395, 0.1525, 0.851], ["Mg", 0.6565, 0.1189, 0.4897], ["O", 0.4815, 0.6255, 0.6001], ["Mg", 0.9371, 0.6961, 0.7516], ["Mg", 0.1009, 0.8618, 0.645], ["O", 0.7716, 0.0071, 0.5172], ["O", 0.3989, 0.0836, 0.8859], ["O", 0.5131, 0.7051, 0.52], ["Al", 0.6781, 0.1829, 0.7072], ["Mg", 0.6917, 0.9713, 0.7713], ["Al", 0.4309, 0.8425, 0.7745], ["O", 0.8762, 0.3593, 0.9821], ["O", 0.6637, 0.3034, 0.8891], ["O", 0.8378, 0.1345, 0.5942], ["O", 0.3697, 0.3753, 0.431], ["O", 0.2128, 0.7135, 0.623], ["O", 0.968, 0.7407, 0.951], ["Mg", 0.5528, 0.1676, 0.9149], ["O", 0.1607, 0.0191, 0.6211], ["O", 0.8719, 0.3945, 0.4282], ["Al", 0.874, 0.723, 0.8522], ["Mg", 0.4409, 0.5779, 0.7244], ["Mg", 0.2774, 0.3819, 0.6948], ["O", 0.0442, 0.5343, 0.459], ["O", 0.1103, 0.4719, 0.613], ["O", 0.1747, 0.4138, 0.8948], ["Mg", 0.5916, 0.7545, 0.5757], ["O", 0.5092, 0.2948, 0.9581], ["Al", 0.5828, 0.2373, 0.7933], ["O", 0.3249, 0.4541, 0.7511], ["Al", 0.2399, 0.0564, 0.5751], ["Mg", 0.8918, 0.3196, 0.8224], ["O", 0.2072, 0.9017, 0.6925], ["O", 0.6536, 0.9347, 0.5928], ["Mg", 0.4395, 0.1624, 0.6421], ["O", 0.3992, 0.4943, 0.672], ["O", 0.7093, 0.3205, 0.8129], ["O", 0.1932, 0.9091, 0.8841], ["O", 0.3513, 0.4951, 0.9653], ["O", 0.0948, 0.1126, 0.5555], ["Al", 0.3671, 0.8923, 0.6897], ["O", 0.6098, 0.084, 0.8104], ["Mg", 0.8358, 0.8208, 0.627], ["Mg", 0.7787, 0.9111, 0.9033], ["O", 0.3513, 0.6962, 0.7705], ["Al", 0.6109, 0.9668, 0.6445], ["O", 0.7734, 0.0615, 0.7258], ["O", 0.1446, 0.6165, 0.9847], ["O", 0.0096, 0.0373, 0.4636], ["O", 0.7649, 0.8997, 0.9626], ["O", 0.732, 0.5098, 0.9554], ["O", 0.3923, 0.8614, 0.9842], ["O", 0.6387, 0.5638, 0.8339], ["Mg", 0.3861, 0.14, 0.7371], ["Mg", 0.328, 0.5121, 0.9075], ["O", 0.7247, 0.2609, 0.4627], ["O", 0.5547, 0.3145, 0.6134], ["O", 0.1453, 0.1468, 0.8778], ["O", 0.3155, 0.2046, 0.6855], ["Mg", 0.6753, 0.6533, 0.785], ["O", 0.4793, 0.3462, 0.8199], ["Mg", 0.8079, 0.3691, 0.9201], ["Mg", 0.4051, 0.5694, 0.5491], ["Mg", 0.8286, 0.3954, 0.4906], ["O", 0.4047, 0.9598, 0.7374], ["Mg", 0.3436, 0.3402, 0.4899], ["O", 0.8337, 0.7201, 0.8006], ["O", 0.4363, 0.743, 0.6901], ["O", 0.5056, 0.7871, 0.8721], ["Al", 0.6018, 0.4124, 0.8519], ["O", 0.0468, 0.7929, 0.5844], ["O", 0.2228, 0.7478, 0.462], ["Mg", 0.3271, 0.7997, 0.8644], ["O", 0.9381, 0.7473, 0.5067], ["O", 0.901, 0.132, 0.8236], ["Mg", 0.5375, 0.4883, 0.9554], ["O", 0.9514, 0.8568, 0.7276], ["O", 0.6243, 0.5785, 0.7312], ["O", 0.6305, 0.1089, 0.9813], ["O", 0.2329, 0.4857, 0.8202], ["O", 0.3055, 0.2089, 0.7858], ["Al", 0.2503, 0.0477, 0.9057], ["O", 0.2426, 0.0392, 0.9584], ["O", 0.7473, 0.5546, 0.5097], ["Mg", 0.3529, 0.8005, 0.5029], ["O", 0.3668, 0.1592, 0.5835], ["O", 0.0019, 0.3386, 0.7766], ["O", 0.9377, 0.6637, 0.6428], ["Mg", 0.6141, 0.7485, 0.7044], ["Mg", 0.0269, 0.0127, 0.8482], ["Al", 0.1358, 0.5388, 0.8627], ["O", 0.5941, 0.8146, 0.7654], ["O", 0.3854, 0.877, 0.4338], ["O", 0.0008, 0.626, 0.8624], ["O", 0.092, 0.4026, 0.6962], ["O", 0.6907, 0.7368, 0.4543], ["Mg", 0.8969, 0.9121, 0.4929], ["O", 0.1209, 0.0133, 0.796], ["Al", 0.2402, 0.58, 0.7752], ["O", 0.0908, 0.5944, 0.7576], ["Al", 0.0007, 0.0953, 0.6054], ["Al", 0.8275, 0.5657, 0.6184], ["O", 0.7367, 0.326, 0.6928], ["O", 0.9609, 0.3181, 0.5182], ["O", 0.8731, 0.5319, 0.7279], ["Al", 0.7365, 0.4866, 0.7032], ["O", 0.609, 0.1694, 0.5464], ["O", 0.5546, 0.2118, 0.741], ["Mg", 0.7415, 0.2681, 0.6287], ["Mg", 0.1126, 0.9339, 0.7428], ["Al", 0.2044, 0.7852, 0.5723], ["O", 0.0454, 0.223, 0.6365], ["O", 0.5727, 0.6821, 0.9687], ["Mg", 0.1555, 0.1198, 0.6732], ["Al", 0.0792, 0.2826, 0.9003], ["O", 0.527, 0.5269, 0.4592], ["O", 0.5131, 0.5171, 0.8949], ["Mg", 0.0194, 0.1562, 0.7744], ["O", 0.9492, 0.5645, 0.5675], ["Mg", 0.0777, 0.7729, 0.9003], ["Al", 0.3294, 0.3624, 0.7979], ["O", 0.7008, 0.8551, 0.6688], ["O", 0.9383, 0.966, 0.647], ["Al", 0.8498, 0.6535, 0.5376]]}, "structure_after_r2scan": {"lattice_angstrom": [[10.88, 0.0, 0.0], [0.0, 10.88, 0.0], [0.0, 0.0, 32.632]], "sites_fractional": [["Si", 0.9726, 0.9903, 0.4181], ["Si", 0.2552, 0.2703, 0.4166], ["Si", 0.9843, 0.4934, 0.4163], ["Si", 0.2706, 0.7844, 0.4177], ["Si", 0.4778, 0.9906, 0.4174], ["Si", 0.7664, 0.2853, 0.4161], ["Si", 0.4744, 0.4813, 0.4154], ["Si", 0.7589, 0.7806, 0.4147], ["Si", 0.1194, 0.3804, 0.3748], ["Si", 0.3661, 0.1267, 0.3762], ["Si", 0.1214, 0.8836, 0.3773], ["Si", 0.3696, 0.6314, 0.3769], ["Si", 0.6196, 0.3792, 0.3742], ["Si", 0.8701, 0.1332, 0.3766], ["Si", 0.6191, 0.8857, 0.3741], ["Si", 0.8726, 0.634, 0.3764], ["Si", 0.0003, 0.2497, 0.3334], ["Si", 0.2466, 0.0018, 0.3333], ["Si", 0.0021, 0.7521, 0.3341], ["Si", 0.2497, 0.503, 0.3337], ["Si", 0.4978, 0.2473, 0.3338], ["Si", 0.7496, 0.0047, 0.3332], ["Si", 0.5006, 0.7499, 0.3338], ["Si", 0.7502, 0.5046, 0.3337], ["Si", 0.125, 0.125, 0.2917], ["Si", 0.375, 0.375, 0.2917], ["Si", 0.125, 0.625, 0.2917], ["Si", 0.375, 0.875, 0.2917], ["Si", 0.625, 0.125, 0.2917], ["Si", 0.875, 0.375, 0.2917], ["Si", 0.625, 0.625, 0.2917], ["Si", 0.875, 0.875, 0.2917], ["Si", 0.0, 0.0, 0.25], ["Si", 0.25, 0.25, 0.25], ["Si", 0.0, 0.5, 0.25], ["Si", 0.25, 0.75, 0.25], ["Si", 0.5, 0.0, 0.25], ["Si", 0.75, 0.25, 0.25], ["Si", 0.5, 0.5, 0.25], ["Si", 0.75, 0.75, 0.25], ["Si", 0.125, 0.375, 0.2084], ["Si", 0.375, 0.125, 0.2084], ["Si", 0.125, 0.875, 0.2084], ["Si", 0.375, 0.625, 0.2084], ["Si", 0.625, 0.375, 0.2084], ["Si", 0.875, 0.125, 0.2084], ["Si", 0.625, 0.875, 0.2084], ["Si", 0.875, 0.625, 0.2084], ["Si", 0.0, 0.25, 0.1667], ["Si", 0.25, 0.0, 0.1667], ["Si", 0.0, 0.75, 0.1667], ["Si", 0.25, 0.5, 0.1667], ["Si", 0.5, 0.25, 0.1667], ["Si", 0.75, 0.0, 0.1667], ["Si", 0.5, 0.75, 0.1667], ["Si", 0.75, 0.5, 0.1667], ["Si", 0.125, 0.125, 0.125], ["Si", 0.375, 0.375, 0.125], ["Si", 0.125, 0.625, 0.125], ["Si", 0.375, 0.875, 0.125], ["Si", 0.625, 0.125, 0.125], ["Si", 0.875, 0.375, 0.125], ["Si", 0.625, 0.625, 0.125], ["Si", 0.875, 0.875, 0.125], ["Si", 0.0044, 0.9945, 0.0804], ["Si", 0.2535, 0.2459, 0.0814], ["Si", 0.007, 0.493, 0.0829], ["Si", 0.2484, 0.7517, 0.0845], ["Si", 0.501, 0.9992, 0.0854], ["Si", 0.7608, 0.2397, 0.083], ["Si", 0.5042, 0.4959, 0.0839], ["Si", 0.7545, 0.7447, 0.0829], ["Si", 0.1327, 0.3723, 0.0383], ["Si", 0.3828, 0.1178, 0.0405], ["Si", 0.1296, 0.8668, 0.0373], ["Si", 0.3797, 0.6291, 0.0466], ["Si", 0.632, 0.3655, 0.0438], ["Si", 0.8795, 0.1139, 0.0362], ["Si", 0.6227, 0.8715, 0.0456], ["Si", 0.8821, 0.6177, 0.0405], ["Si", 0.9901, 0.2629, 0.9965], ["Si", 0.2876, 0.9669, 0.9989], ["Si", 0.028, 0.7122, 0.996], ["Si", 0.251, 0.5245, 0.0028], ["Si", 0.5353, 0.2196, 0.0012], ["Si", 0.7251, 0.9959, 0.9996], ["Si", 0.4908, 0.7597, 0.003], ["Si", 0.7774, 0.4648, 0.0023], ["Mg", 0.2639, 0.0621, 0.8232], ["O", 0.738, 0.7145, 0.8919], ["O", 0.9199, 0.8662, 0.8716], ["O", 0.6232, 0.1196, 0.6591], ["Al", 0.0025, 0.4502, 0.7413], ["O", 0.4172, 0.3813, 0.5389], ["O", 0.5261, 0.0593, 0.457], ["O", 0.8677, 0.3988, 0.6233], ["Al", 0.0516, 0.6272, 0.6084], ["Mg", 0.0548, 0.1783, 0.5002], ["O", 0.6543, 0.035, 0.8903], ["O", 0.3708, 0.9121, 0.8196], ["O", 0.8645, 0.884, 0.4308], ["O", 0.2765, 0.9076, 0.5527], ["O", 0.9273, 0.3319, 0.8817], ["Mg", 0.5305, 0.4774, 0.6341], ["Al", 0.8973, 0.9876, 0.7024], ["Al", 0.5851, 0.6533, 0.8778], ["Al", 0.4812, 0.2563, 0.5678], ["Al", 0.0179, 0.3734, 0.6485], ["O", 0.2398, 0.6638, 0.5383], ["Mg", 0.0933, 0.664, 0.4939], ["Mg", 0.5109, 0.9676, 0.8577], ["O", 0.7547, 0.6894, 0.5846], ["O", 0.0426, 0.2302, 0.9521], ["Mg", 0.7582, 0.7044, 0.9547], ["Al", 0.6161, 0.6292, 0.4865], ["O", 0.2262, 0.6502, 0.8843], ["Mg", 0.3531, 0.6433, 0.6447], ["O", 0.439, 0.9676, 0.6522], ["O", 0.0228, 0.0831, 0.7187], ["Al", 0.714, 0.0549, 0.5651], ["O", 0.2137, 0.2368, 0.4643], ["O", 0.6919, 0.5438, 0.654], ["Mg", 0.9897, 0.3884, 0.5697], ["Mg", 0.7284, 0.1487, 0.8513], ["Mg", 0.6542, 0.1178, 0.49], ["O", 0.4725, 0.6202, 0.6006], ["Mg", 0.9261, 0.6915, 0.7524], ["Mg", 0.0926, 0.8583, 0.6458], ["O", 0.7654, 0.0027, 0.5179], ["O", 0.3886, 0.0804, 0.8863], ["O", 0.508, 0.7016, 0.5207], ["Al", 0.6676, 0.179, 0.7078], ["Mg", 0.6789, 0.9679, 0.7714], ["Al", 0.42, 0.8379, 0.7753], ["O", 0.872, 0.3575, 0.9834], ["O", 0.6539, 0.3011, 0.8898], ["O", 0.829, 0.1284, 0.595], ["O", 0.3692, 0.3736, 0.4304], ["O", 0.2039, 0.7097, 0.6238], ["O", 0.962, 0.7375, 0.9521], ["Mg", 0.5408, 0.1656, 0.9145], ["O", 0.1516, 0.0154, 0.6217], ["O", 0.8704, 0.3944, 0.4282], ["Al", 0.8646, 0.7199, 0.853], ["Mg", 0.4305, 0.5727, 0.725], ["Mg", 0.2676, 0.3769, 0.6953], ["O", 0.0418, 0.5339, 0.4589], ["O", 0.1023, 0.4677, 0.6145], ["O", 0.1651, 0.4111, 0.8964], ["Mg", 0.5838, 0.7492, 0.5769], ["O", 0.5028, 0.2904, 0.959], ["Al", 0.5717, 0.2335, 0.7939], ["O", 0.3139, 0.4492, 0.752], ["Al", 0.2313, 0.0529, 0.576], ["Mg", 0.8822, 0.3148, 0.8233], ["O", 0.197, 0.8986, 0.6935], ["O", 0.6418, 0.9313, 0.5931], ["Mg", 0.4293, 0.1574, 0.643], ["O", 0.39, 0.489, 0.6726], ["O", 0.6988, 0.3152, 0.8138], ["O", 0.1843, 0.9057, 0.885], ["O", 0.3459, 0.4934, 0.966], ["O", 0.0865, 0.1089, 0.556], ["Al", 0.3568, 0.8878, 0.6905], ["O", 0.5984, 0.0801, 0.8111], ["Mg", 0.8283, 0.8146, 0.6291], ["Mg", 0.7679, 0.9079, 0.9039], ["O", 0.3415, 0.6912, 0.7714], ["Al", 0.6006, 0.9624, 0.6449], ["O", 0.7628, 0.0574, 0.7265], ["O", 0.1415, 0.6163, 0.9855], ["O", 0.0066, 0.0346, 0.4645], ["O", 0.7617, 0.9003, 0.9632], ["O", 0.7262, 0.5065, 0.9562], ["O", 0.3897, 0.8607, 0.9847], ["O", 0.6317, 0.5597, 0.8352], ["Mg", 0.3751, 0.1352, 0.738], ["Mg", 0.3198, 0.5092, 0.9083], ["O", 0.7245, 0.2592, 0.463], ["O", 0.5468, 0.3103, 0.614], ["O", 0.135, 0.1433, 0.8787], ["O", 0.305, 0.1995, 0.6865], ["Mg", 0.6646, 0.6492, 0.786], ["O", 0.4688, 0.3426, 0.8207], ["Mg", 0.7984, 0.366, 0.9207], ["Mg", 0.3974, 0.5653, 0.5494], ["Mg", 0.828, 0.3958, 0.4903], ["O", 0.3947, 0.9551, 0.7382], ["Mg", 0.3482, 0.3317, 0.4889], ["O", 0.8226, 0.7178, 0.8015], ["O", 0.4253, 0.7382, 0.691], ["O", 0.4971, 0.7833, 0.8727], ["Al", 0.5926, 0.4087, 0.8524], ["O", 0.0374, 0.7885, 0.5856], ["O", 0.2226, 0.7459, 0.4627], ["Mg", 0.3186, 0.7961, 0.8655], ["O", 0.9347, 0.745, 0.5077], ["O", 0.8901, 0.1274, 0.8244], ["Mg", 0.5311, 0.4849, 0.9562], ["O", 0.9401, 0.8524, 0.7288], ["O", 0.614, 0.5739, 0.732], ["O", 0.629, 0.1074, 0.9832], ["O", 0.2223, 0.481, 0.8212], ["O", 0.2946, 0.2047, 0.7868], ["Al", 0.2405, 0.0447, 0.9065], ["O", 0.2369, 0.036, 0.9592], ["O", 0.743, 0.5531, 0.5105], ["Mg", 0.3477, 0.7977, 0.5051], ["O", 0.3585, 0.1553, 0.5844], ["O", 0.9916, 0.3338, 0.7774], ["O", 0.9292, 0.6582, 0.6442], ["Mg", 0.6029, 0.744, 0.7051], ["Mg", 0.0158, 0.0095, 0.8489], ["Al", 0.1264, 0.5353, 0.864], ["O", 0.5834, 0.8107, 0.7663], ["O", 0.3832, 0.8787, 0.4336], ["O", 0.9919, 0.6234, 0.863], ["O", 0.0815, 0.3979, 0.6973], ["O", 0.6864, 0.7361, 0.4549], ["Mg", 0.8933, 0.9104, 0.4937], ["O", 0.1103, 0.0087, 0.7969], ["Al", 0.23, 0.5753, 0.7762], ["O", 0.0805, 0.5899, 0.7586], ["Al", 0.9924, 0.0914, 0.6057], ["Al", 0.8191, 0.5614, 0.6193], ["O", 0.7251, 0.3221, 0.6935], ["O", 0.9596, 0.3183, 0.5182], ["O", 0.8625, 0.5271, 0.7291], ["Al", 0.7264, 0.4825, 0.7039], ["O", 0.6016, 0.1658, 0.5468], ["O", 0.5439, 0.2068, 0.7417], ["Mg", 0.732, 0.263, 0.6293], ["Mg", 0.1017, 0.929, 0.7436], ["Al", 0.1948, 0.7813, 0.5731], ["O", 0.0351, 0.2184, 0.6374], ["O", 0.5689, 0.6819, 0.9691], ["Mg", 0.1451, 0.1146, 0.6741], ["Al", 0.0703, 0.2793, 0.9013], ["O", 0.5249, 0.5237, 0.4597], ["O", 0.5049, 0.5139, 0.8959], ["Mg", 0.0079, 0.1513, 0.7751], ["O", 0.9413, 0.5608, 0.569], ["Mg", 0.0683, 0.7699, 0.9009], ["Al", 0.3185, 0.3581, 0.7989], ["O", 0.6894, 0.8494, 0.669], ["O", 0.9298, 0.9609, 0.6482], ["Al", 0.8455, 0.6521, 0.5387]]}, "definitions": "The barrier for holes is the channel's valence edge less the insulator's, and that for electrons is the insulator's conduction edge less the channel's. By our own rule, the glass's valence edge passes over one filled level for every 20 anions, which in oxides usually puts it 0.2 to 0.7 eV under the highest, and with nitrogen can put it further. Its conduction edge passes over up to as many empty levels that are spread over fewer than ten atoms.", "run_times": ["r²SCAN and HSE06 on the channel's crystal in our DFT code (8 atoms): 26 s on 16 vCPUs (Intel Xeon).", "melt, quench and vibrations of the glass with PET-MAD, 6 runs (132 atoms): 1,480 to 3,333 s each on 4 vCPUs (AMD EPYC, Intel Xeon).", "r²SCAN relaxation of the glass in our DFT code, 6 runs (132 atoms): 103 to 296 s each on 16 vCPUs (AMD EPYC).", "levels of the glass in our DFT code, once with HSE06 and twice with dielectric-dependent PBE0, 6 runs (132 atoms): 271 to 443 s each on 16 vCPUs (AMD EPYC).", "melt and quench of the insulator on the channel with PET-MAD, 10 runs (247 atoms): 664 to 3,543 s each on 16 vCPUs (AMD EPYC, Intel Xeon).", "r²SCAN relaxation of the stack in our DFT code, 10 runs (247 atoms): 98 to 469 s each on 16 vCPUs (AMD EPYC, Intel Xeon)."]}